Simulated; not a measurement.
{"material": "Zr5ZnSb3", "space_group": "P6_3/mcm (193)", "method": "Plane-wave PAW DFT in our DFT code, on a perfect, fully ordered crystal, which may really be disordered, or stable only at another pressure or temperature. The main method, r²SCAN, relaxed it at 0 K within its space group, and searched its primitive cell for a lower electronic or magnetic state. Its Fermi surface is in r²SCAN, PBEsol, LAK (the meta-GGA of Lebeda, Aschebrock and Kümmel), HSE06 and r²SCAN with spin–orbit coupling, all from that structure and any moments, with no further search. Spin–orbit coupling is left out unless it's named. The interpolated bands were cut into sheets at a row of energies, for a thermal mean at 295 K, and Chambers's formula was summed over the electrons' semiclassical orbits on them, without magnetic breakdown. Except in any section on phonons, the scattering isn't calculated. Every state is assumed to have either the same mean free path λ or the same relaxation time, whose size then cancels from the weak-field Hall coefficient. In r²SCAN, PBEsol, LAK, HSE06 and r²SCAN with spin–orbit coupling the sheets are the program's coarser ones, since the run with the usual ones failed. The Hall tensors for assumed scattering in r²SCAN, PBEsol, LAK, HSE06 and r²SCAN with spin–orbit coupling, at 295 K, and any bands' parts of them, come instead from further runs, in which our own code summed the weak-field limit of Chambers's formula over the sheets' triangles, with no orbits. Those sheets were cut at the usual accuracy, though in PBEsol, LAK, HSE06 and r²SCAN with spin–orbit coupling without the program's optional refinement.", "definitions": "The Hall tensor R is that of E = (R B) × J, and is negative for electrons. Its mean is a third of its trace. The Hall density is 1/|eR|, from that mean, and counts the carriers only for a single round pocket. ρλ is the resistivity times an equal path, and its mean is that of the mean conductivity. The Hall mobility is the size of the mean R over the mean resistivity, so in an anisotropic metal it mixes directions. It's left out where the anisotropy is extreme, or puts it above the mobility for every choice of axes. The ballistic conductance is per area of the named plane. x lies along a, y in the plane of a and b, and z at right angles to both.", "tests": "Our tests, as shares of a Hall tensor's largest component (or of 0.5e-10 m³/C, if that is more), for assumed scattering: in the main method, finer meshes and sheets moved about 4,000 metals' tensors at 0 K by a median 0.3%, about one in 100 by over 10%, and the worst by 56%. Our own sum over the triangles stands in for the orbits where the usual sheets failed, where ρλ differs over tenfold between directions, or where the tensors at 0 and 295 K lie very far apart. In PBEsol, VASP with BoltzTraP2 repeated 131 cells of up to 8 atoms within a median 2.5% for equal paths and 5% for equal times, though a tenth were over about 20% off, and the worst 73%. The finer settings moved the mean transverse magnetoresistance at 100 T nm by a median 0.3% of itself and up to 20%, where it's over 0.001%. HSE06's k-mesh is twice as coarse as the others', and neither it nor the phonons' meshes were tested.", "lab_check": "Our Hall coefficients missed their lab check, which was fixed beforehand for equal paths. In 15 nonmagnetic compounds at room temperature, two of them silicides and none an aluminide, the main method's differed from the measured ones by a median 59%, with one sign wrong, and 5 of 14 elements' signs were wrong too. For equal times the compounds' differed by 57%, with no sign wrong. With the phonons' own scattering they differed by 39%, with no sign wrong, in the 14 that gave a value. Most of the measurements are of films or were read off figures, and three doubtful ones were left out. Other studies of three of our worst misses, which we looked for only afterwards, differ from those used by up to tenfold and lie nearer to ours, so these figures may overstate our errors up to twofold.", "series": ["Crystals in P6_3/mcm with 6 Sb, 4+6 Zr and 2 X in the primitive cell: Hall coefficients"], "doubts": ["Some of these results are doubtful; see the notes after them."], "with_the_phonons'_scattering": "Its phonons weren't calculated, so its stability is unchecked too.", "Hall_coefficient_at_295_K_for_assumed_scattering_1e-10_m3_C": {"r²SCAN": {"equal_mean_free_paths": {"field along a": 7.05, "field along c": -22.0, "mean": -2.63}, "equal_relaxation_times": {"field along a": 7.07, "field along c": -24.6, "mean": -3.48}}, "PBEsol": {"equal_mean_free_paths": {"field along a": 5.09, "field along c": -18.2, "mean": -2.67}, "equal_relaxation_times": {"field along a": 4.87, "field along c": -20.7, "mean": -3.66}}, "LAK": {"equal_mean_free_paths": {"field along a": 8.27, "field along c": -23.1, "mean": -2.17}, "equal_relaxation_times": {"field along a": 8.96, "field along c": -25.6, "mean": -2.56}}, "HSE06": {"equal_mean_free_paths": {"field along a": 10.4, "field along c": -22.9, "mean": -0.675}, "equal_relaxation_times": {"field along a": 11.7, "field along c": -25.0, "mean": -0.532}}, "r²SCAN with spin–orbit coupling": {"equal_mean_free_paths": {"field along a": 8.63, "field along c": -22.3, "mean": -1.67}, "equal_relaxation_times": {"field along a": 7.74, "field along c": -25.7, "mean": -3.4}}}, "its_mean_for_equal_paths": {"sign": "All 5 methods with a value have it negative, though they share that assumption.", "range_across_methods_1e-10_m3_C": 2.0, "as_percent_of_their_mean_size": 100.0}, "from_that_mean": {"r²SCAN": {"sign": "as of electrons", "Hall_density_1e22_per_cm3": 2.38, "Hall_density_per_atom": 0.499, "Hall_mobility_for_each_nm_of_path_cm2_V_s": 0.926}, "PBEsol": {"sign": "as of electrons", "Hall_density_1e22_per_cm3": 2.34, "Hall_density_per_atom": 0.49, "Hall_mobility_for_each_nm_of_path_cm2_V_s": 1.02}}, "by_band_in_r²SCAN_for_equal_paths": {"about": "The bands near the Fermi level, upwards in energy, but for those with next to no part. Two that a screw axis sticks together on a face of the zone count as one.", "bands": [{"percent_of_the_conductivity": 7.9, "part_of_the_mean_Hall_coefficient_1e-10_m3_C": 4.59}, {"percent_of_the_conductivity": 91.7, "part_of_the_mean_Hall_coefficient_1e-10_m3_C": -6.56}, {"percent_of_the_conductivity": 0.4, "part_of_the_mean_Hall_coefficient_1e-10_m3_C": -0.659}]}, "magnetoresistance": {"about": "The rise of the resistivity in a field, in % and to no finer than 0.001, for equal paths. It depends only on the field times the path. A mean is over fields and currents along x, y and z. These values have no lab check.", "transverse_mean": {"r²SCAN": {"100 T nm": 4.1, "1000 T nm": 57.0}, "PBEsol": {"100 T nm": 4.1, "1000 T nm": 67.0}, "LAK": {"100 T nm": 4.0, "1000 T nm": 51.0}, "HSE06": {"100 T nm": 4.1, "1000 T nm": 50.0}, "r²SCAN with spin–orbit coupling": {"100 T nm": 4.1, "1000 T nm": 57.0}}, "longitudinal_mean": {"r²SCAN": {"100 T nm": 1.9, "1000 T nm": 21.0}, "PBEsol": {"100 T nm": 1.9, "1000 T nm": 21.0}, "LAK": {"100 T nm": 1.8, "1000 T nm": 21.0}, "HSE06": {"100 T nm": 1.9, "1000 T nm": 21.0}, "r²SCAN with spin–orbit coupling": {"100 T nm": 1.5, "1000 T nm": 18.0}}, "in_r²SCAN_at_100_T_nm": {"field along x": {"current along x": 2.0, "current along y": 4.1, "current along z": 6.3}, "field along y": {"current along x": 4.1, "current along y": 2.0, "current along z": 6.2}, "field along z": {"current along x": 2.0, "current along y": 2.0, "current along z": 1.6}}}, "Fermi_surface": {"r²SCAN": {"rho_lambda_1e-16_ohm_m2": {"along a": 30.4, "along c": 25.0, "mean": 28.4}, "mean_speed_1e5_m_s": 3.73, "ballistic_conductance_1e15_S_m2": {"(0001)": 0.27, "(10-10)": 0.245, "(11-20)": 0.247, "(10-11)": 0.278}}, "PBEsol": {"rho_lambda_1e-16_ohm_m2": {"along a": 28.8, "along c": 22.4, "mean": 26.3}, "mean_speed_1e5_m_s": 3.43, "ballistic_conductance_1e15_S_m2": {"(0001)": 0.301, "(10-10)": 0.262, "(11-20)": 0.262, "(10-11)": 0.303}}, "LAK": {"rho_lambda_1e-16_ohm_m2": {"along a": 31.6, "along c": 25.6, "mean": 29.3}, "mean_speed_1e5_m_s": 3.89, "ballistic_conductance_1e15_S_m2": {"(0001)": 0.263, "(10-10)": 0.236, "(11-20)": 0.239, "(10-11)": 0.269}}, "HSE06": {"rho_lambda_1e-16_ohm_m2": {"along a": 31.4, "along c": 26.6, "mean": 29.6}, "mean_speed_1e5_m_s": 4.33, "ballistic_conductance_1e15_S_m2": {"(0001)": 0.254, "(10-10)": 0.235, "(11-20)": 0.239, "(10-11)": 0.265}}, "r²SCAN with spin–orbit coupling": {"rho_lambda_1e-16_ohm_m2": {"along a": 31.8, "along c": 26.0, "mean": 29.6}, "mean_speed_1e5_m_s": 3.55, "ballistic_conductance_1e15_S_m2": {"(0001)": 0.257, "(10-10)": 0.233, "(11-20)": 0.235, "(10-11)": 0.267}}}, "at_0_K": {"Hall_coefficient_1e-10_m3_C": {"r²SCAN": {"equal_mean_free_paths": {"field along a": 6.21, "field along c": -26.5, "mean": -4.68}, "equal_relaxation_times": {"field along a": 6.0, "field along c": -27.9, "mean": -5.29}}}, "largest_change_of_a_component_with_finer_meshes_and_sheets_in_r²SCAN": {"equal_mean_free_paths": {"1e-10_m3_C": 0.04, "percent_of_the_largest_component": 0.2}, "equal_relaxation_times": {"1e-10_m3_C": 0.054, "percent_of_the_largest_component": 0.2}}}, "copper_calculated_likewise": {"Hall_coefficient_at_295_K_1e-10_m3_C": {"with_the_phonons'_scattering": {"r²SCAN": -0.399, "PBEsol": -0.389, "RPBE": -0.477}, "equal_mean_free_paths": {"r²SCAN": -0.357, "PBEsol": -0.358, "LAK": -0.35, "HSE06": -0.375}, "equal_relaxation_times": {"r²SCAN": -0.452, "PBEsol": -0.453, "LAK": -0.444, "HSE06": -0.472}}, "transverse_magnetoresistance_at_100_T_nm_percent": {"r²SCAN": 0.027, "PBEsol": 0.027, "LAK": 0.027, "HSE06": 0.028}}, "structure_in_r²SCAN": {"conventional_cell": {"lengths_A": [8.6361, 8.6361, 5.8486], "angles_deg": [90.0, 90.0, 120.0]}, "primitive_vectors_A": [[8.6361, 0.0, 0.0], [-4.318, 7.4791, 0.0], [0.0, 0.0, 5.8486]], "fractional_sites": [["Zr", 0.3333, 0.6667, 0.0], ["Zr", 0.6667, 0.3333, 0.5], ["Zr", 0.6667, 0.3333, 0.0], ["Zr", 0.3333, 0.6667, 0.5], ["Zr", 0.2675, 0.0, 0.25], ["Zr", 0.0, 0.2675, 0.25], ["Zr", 0.7325, 0.7325, 0.25], ["Zr", 0.7325, 0.0, 0.75], ["Zr", 0.0, 0.7325, 0.75], ["Zr", 0.2675, 0.2675, 0.75], ["Zn", 0.0, 0.0, 0.0], ["Zn", 0.0, 0.0, 0.5], ["Sb", 0.6146, 0.0, 0.25], ["Sb", 0.0, 0.6146, 0.25], ["Sb", 0.3854, 0.3854, 0.25], ["Sb", 0.3854, 0.0, 0.75], ["Sb", 0.0, 0.3854, 0.75], ["Sb", 0.6146, 0.6146, 0.75]]}, "notes_on_the_results": {"doubts": ["In HSE06 the program warned of a possible lower state, with a gap or unpaired spins, though true metals can get that warning too. None was searched for.", "In r²SCAN its bands' parts of the mean Hall coefficient for equal paths nearly cancel, so unequal scattering could change even its sign."]}, "run_times": ["r²SCAN relaxation of the crystal, with a search for lower electronic states, in our DFT code (18 atoms): 110 s on 32 vCPUs (AMD EPYC).", "r²SCAN Fermi sheets at 295 K, with their orbits in a magnetic field, in our DFT code, in which at least one calculation stopped for want of memory: 134 s on 16 vCPUs (Intel Xeon).", "r²SCAN Fermi sheets at 295 K, with their orbits in a magnetic field, in our DFT code (18 atoms): 103 s on 16 vCPUs (Intel Xeon).", "r²SCAN Fermi sheets at 0 K, with their orbits in a magnetic field, in our DFT code, 2 runs (18 atoms): 36 to 159 s each on 16 vCPUs (AMD EPYC, Intel Xeon).", "PBEsol Fermi sheets at 295 K, with their orbits in a magnetic field, in our DFT code, in which at least one calculation stopped for want of memory: 426 s on 16 vCPUs (Intel Xeon).", "PBEsol Fermi sheets at 295 K, with their orbits in a magnetic field, in our DFT code (18 atoms): 183 s on 16 vCPUs (Intel Xeon).", "LAK Fermi sheets at 295 K, with their orbits in a magnetic field, in our DFT code, in which at least one calculation stopped for want of memory: 253 s on 16 vCPUs (Intel Xeon).", "LAK Fermi sheets at 295 K, with their orbits in a magnetic field, in our DFT code (18 atoms): 100 s on 16 vCPUs (Intel Xeon).", "HSE06 Fermi sheets at 295 K, with their orbits in a magnetic field, in our DFT code, in which at least one calculation stopped for want of memory: 298 s on 16 vCPUs (AMD EPYC 9755).", "HSE06 Fermi sheets at 295 K, with their orbits in a magnetic field, in our DFT code (18 atoms): 80 s on 16 vCPUs (AMD EPYC).", "r²SCAN with spin–orbit coupling Fermi sheets at 295 K, with their orbits in a magnetic field, in our DFT code, in which at least one calculation stopped for want of memory: 2,300 s on 16 vCPUs (Intel Xeon).", "r²SCAN with spin–orbit coupling Fermi sheets at 295 K, with their orbits in a magnetic field, in our DFT code (18 atoms): 275 s on 16 vCPUs (Intel Xeon).", "r²SCAN Fermi sheets at 295 K, for the sum over their triangles, in our DFT code (18 atoms): 808 s on 16 vCPUs (Intel Xeon).", "PBEsol Fermi sheets at 295 K, for the sum over their triangles, in our DFT code (18 atoms): 140 s on 16 vCPUs (Intel Xeon).", "LAK Fermi sheets at 295 K, for the sum over their triangles, in our DFT code (18 atoms): 151 s on 16 vCPUs (AMD EPYC).", "HSE06 Fermi sheets at 295 K, for the sum over their triangles, in our DFT code (18 atoms): 267 s on 16 vCPUs (Intel Xeon).", "r²SCAN with spin–orbit coupling Fermi sheets at 295 K, for the sum over their triangles, in our DFT code, in which at least one calculation stopped for want of memory: 264 s on 16 vCPUs (AMD EPYC).", "r²SCAN with spin–orbit coupling Fermi sheets at 295 K, for the sum over their triangles, in our DFT code, in which at least one calculation stopped for want of memory: 553 s on 32 vCPUs (Intel Xeon).", "r²SCAN with spin–orbit coupling Fermi sheets at 295 K, for the sum over their triangles, in our DFT code (18 atoms): 392 s on 32 vCPUs (Intel Xeon)."]}